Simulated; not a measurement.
{"formula": "Ge3N4", "space_group": "Fd-3m", "property": "the elastic constants, and the bulk, shear and Young's moduli, in a hybrid", "method": {"name": "small strains in a hybrid, starting from the crystal as relaxed in PBE0", "program": "dft", "run_in": "PBE0", "as_run": ["The DFT code strained the relaxed crystal in PBE0. Its stresses are corrected for a coarse k-mesh by runs of r²SCAN."], "in_general": "The crystal is strained slightly along each independent direction, in the hybrid that relaxed it and its own magnetic order. Each cell's atoms are relaxed on a coarse k-mesh, and r²SCAN's change of stress on a fine one corrects for that, except in a magnetic or correlated insulator, or where a strain nearly closes r²SCAN's gap. The moduli are Hill's means at 0 K. The DFT code relaxes the crystal and each strained cell's atoms, and gives the stresses. Our own scripts combine them and fit the constants."}, "notes": ["The DFT code strained the relaxed crystal in PBE0. Its stresses are corrected for a coarse k-mesh by runs of r²SCAN."], "values": {"bulk_modulus_in_GPa": 260, "shear_modulus_in_GPa": 186, "Young's_modulus_in_GPa": 451}, "structure": {"origin_choice": 2, "cell": {"a": 8.189}, "sites": [["Ge", "8a", 0.125, 0.125, 0.125], ["Ge", "16d", 0.5, 0.5, 0.5], ["N", "32e", 0.258, 0.258, 0.258]], "relaxed_in": "PBE0", "starting_structure": "a calculated one from the Materials Project"}, "notes_on_the_results": {"notes": ["Elastic constants in GPa (atoms relaxed under strains of about 1%): C₁₁ = 421, C₁₂ = 180, C₄₄ = 249.", "A polycrystal, by Hill's mean: bulk modulus 260 GPa, shear modulus 186 GPa, Young's modulus 451 GPa, Poisson's ratio 0.21.", "Held at the hybrid's lattice and not its own, and with its atoms relaxed, r²SCAN gives a bulk modulus of 258 GPa and a shear modulus of 185 GPa."]}, "run_times": {"this_calculation": ["r²SCAN relaxation in a fixed cell for the elastic constants, 2 runs (14 atoms, 5×5×5 k-mesh, 3 steps): 6 to 10 s each on 4 vCPUs (AMD EPYC).", "r²SCAN relaxation in a fixed cell for the elastic constants (14 atoms, 5×5×5 k-mesh, 3 steps): 5 s on 16 vCPUs (AMD EPYC).", "PBE0 relaxation in a fixed cell for the elastic constants, 2 runs (14 atoms, 4×4×4 k-mesh): 23 s (2 steps) and 29 s (3 steps) on 16 vCPUs (Intel Xeon).", "r²SCAN single point for the elastic constants, 4 runs (14 atoms): from 6 s (4×4×4 k-mesh) to 7 s (5×5×5 k-mesh) on 4 vCPUs (AMD EPYC), summing to 26 s.", "Together these used 18 vCPU-minutes."]}}